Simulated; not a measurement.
{"formula": "Mg3Ni2Ag", "space_group": "P4/mmm", "property": "optical response and colour of a metal", "method": {"name": "r²SCAN", "program": "dft", "known_error": "In our tests on 21 metals, its reflectance near 633 nm missed the measured one by 4 percentage points in the median, but by 19 to 28 in copper, TiN and AuAl₂, and in an earlier test by 38 in VN."}, "notes": ["The spectrum is that of independent particles, without local fields or spin–orbit coupling. The free electrons' damping isn't calculated, but taken as 0.1 eV. The transitions between bands are smeared by 0.1 eV, and their lifetimes, which would smooth peaks and dips, are left out.", "A reflectance is a flat surface's at normal incidence, and the colour is that of its mirror reflection in daylight. They and ε are means over polarisations. The film is free-standing and has that mean ε, and the sunlight is AM1.5G. The sphere is far smaller than the wavelength, and a value for a range is a mean over photon energy. The dip is the lowest clear local minimum from 390 to 750 nm, and its place is only rough.", "These are the figures of the magnetic order that is given, and can change much with that order. The plasma energy and colour can be far off if the moments are false.", "The lowest plasmon is taken as the first energy at which ε₁ rises through zero with an ε₂ under 2, or under 5 if that zero is sharp. The strongest peak of energy loss can lie far higher. Over 8 eV ε₁ often grazes zero, so the plasmon can be many eV wide, and another zero could have counted. Its energy hasn't been tested against measurement."], "caution": "The crystal's structure or ground state is in some doubt; see the notes after the results.", "structure": {"cell": {"a": 3.016, "c": 10.026}, "sites": [["Mg", "1a", 0, 0, 0], ["Mg", "2g", 0, 0, 0.3051], ["Ni", "2h", 0.5, 0.5, 0.1511], ["Ag", "1d", 0.5, 0.5, 0.5]], "relaxed_in": "r²SCAN", "starting_structure": "a calculated one from the Alexandria database"}, "values": {"unscreened_plasma_energy_of_free_electrons_eV": 5.89, "least_unscreened_plasma_energy_over_polarisations_eV": 5.71, "polarisation_of_plasmon_and_onset": "none, as they are those of the mean ε", "lowest_plasmon_eV": 12.42, "interband_onset_eV": null, "reflectance_percent": {"450 nm": 61, "550 nm": 55, "633 nm": 61, "650 nm": 63}, "permittivity_at_633_nm": {"ε1": -7.2, "ε2": 12}, "dip_in_reflectance": {"wavelength_nm": 520, "reflectance_percent": 53}, "interband_ε2": {"0.5 eV": 101, "0.75 eV": 51, "1 eV": 24, "1.25 eV": 16, "1.5 eV": 13, "2 eV": 12, "3 eV": 11, "5 eV": 3.5}, "plasmonic_quality_−ε1/ε2_at_633_nm": 0.61, "colour_CIELAB": {"L*": 80, "a*": 5, "b*": -4, "C*": 6}, "sunlight_absorbed_by_an_opaque_piece_percent": 29, "daylight_through_a_10_nm_film_percent": 32, "width_of_hyperbolic_range_eV": 0.0, "absorption_of_a_small_sphere_in_water_um2_per_um3": {"400 to 700 nm": 19, "700 to 1350 nm": 4.2}, "mean_interband_ε2_from_800_to_2500_nm": 34}, "ground_state": {"method": "r²SCAN", "program": "dft", "energy_above_hull_meV_per_atom": 48, "magnetic_order": "antiferromagnetic", "kind_of_order_is_decided_in_this_method": false}, "notes_on_the_results": {"notes": ["The free electrons' plasma energy is 5.89 eV (5.7 across c and 6.2 along c). With the transitions between bands, the lowest plasmon lies at 12.42 eV, where the mean ε₁ rises through zero and ε₂, with the free electrons' part, is 1.0.", "Up to 8 eV, the mean ε₂ of the transitions between bands has a local peak of 15 at 2.6 eV. It is already over 1 at 0.3 eV, the lowest energy that is looked at, so no onset is given. A clear window, in which it stays under 1 just above the plasmon, is looked for only where the plasmon lies under 5 eV.", "The absorption of a small sphere of it in water has no strong, clear peak between 0.5 and 5 eV, but rises to 136 μm² per μm³ by 5 eV. The sphere's plasmon needs ε₁ near −3.5 and a small ε₂.", "The remaining notes are on the crystal's structure and ground state.", "The magnetic order is undecided, since the lowest states are too close to rank with confidence. DFT often gives a metal weak moments that the real one lacks, so this one's may not be real."]}, "run_times": {"this_property": ["r²SCAN single point with independent-particle optics (6 atoms, 972 k-points, 83 bands, k·p interpolation between the k-points, spin-polarised): 2.4 min on 4 vCPUs (AMD EPYC)."]}}